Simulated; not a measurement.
{"formula": "Ba4Al5", "space_group": "P6_3/mmc", "property": "surface energy and work function", "of": {"face": "(1 0 -1 1)", "termination": "Ba, with Al (out of 3 Al) at 0.46 Å, Ba at 1.08 Å, Al at 1.66 Å, Al at 2.80 Å, Ba at 3.02 Å, 2 Al (out of 3 Al) at 3.12 Å and Ba at 3.86 Å beneath it as cut"}, "method": {"name": "r²SCAN on a slab", "program": "dft", "known_error": "In our r²SCAN tests on four faces of Fe and Ni, work functions were 0.25 to 1.0 eV too low, and Fe's mean surface energy matched measurement; other magnets' are untested."}, "notes": ["The slab was started in the crystal's magnetic order, and no other was tried at the face.", "The surface stress is rough: in our test on one face of a metal, it went from 0.8 to 1.9 N/m with the mesh and the thickness.", "The cut isn't flat, but goes round some atoms.", "The cut breaks 19.3 Ba–Al (3.52 to 3.75 Å), 9.6 Ba–Ba (3.75 to 4.36 Å) and 3.5 Al–Al (2.90 Å) bonds per nm², for the two new faces together.", "The slab is bare and stoichiometric. A learned potential (PET-OMat) chose its cut and starting positions, from which r²SCAN relaxed it, with its middle held. A reconstruction may have been missed, and no other thickness was tried."], "caution": "The crystal's structure or ground state is in some doubt; see the notes after the results.", "values": {"surface_energy_J_per_m2": 0.65, "work_function_eV": 2.12, "tensile_surface_stress_averaged_over_directions_N_per_m": 1.0, "outer_atoms_move_out_from_slab_middle_A": {"Ba": 0.1}}, "structure": {"cell": {"a": 6.097, "c": 17.937}, "sites": [["Ba", "4e", 0, 0, 0.1432], ["Ba", "4f", "1/3", "2/3", 0.0719], ["Al", "4f", "1/3", "2/3", 0.6374], ["Al", "6h", 0.4918, 0.9836, 0.25]], "relaxed_in": "r²SCAN", "starting_structure": "a calculated one from the Materials Project", "slab": {"atoms": 54, "thickness_A": 15.2, "surface_cell": {"a": 6.1, "b": 18.94, "gamma": 80.7}}}, "ground_state": {"method": "r²SCAN", "program": "dft", "energy_above_hull_meV_per_atom": 0, "magnetic_order": "ferromagnetic", "kind_of_order_is_decided_in_this_method": false}, "notes_on_the_results": {"notes": ["Another cut of this face gives 0.59 J/m², as the mean of its two sides.", "The remaining notes are on the crystal's structure and ground state.", "The magnetic order is undecided, since a rougher run with opposed spins, which are slight within the atomic spheres, ended near or below parallel spins and wasn't followed up. DFT often gives a metal weak moments that the real one lacks, so this one's may not be real."]}, "run_times": {"this_property": ["The learned potential PET-OMat, first guess at the structure, which DFT may not use (18 atoms): 9 s on 4 vCPUs (AMD EPYC).", "The learned potential PET-OMat, screening and relaxations of candidate slabs, 4 runs: from 58 s (at most 96 atoms, 1 face) to 4.4 min (at most 96 atoms, 13 faces) on 16 vCPUs (Intel Xeon), summing to 8.3 min.", "r²SCAN relaxation in a fixed cell, 5 runs (spin-polarised, cell with vacuum): from 49 s (18 atoms, 36 k-points, 9 steps) to 7.2 min (54 atoms, 12 k-points, 5 steps) on 16 vCPUs (AMD EPYC), summing to 20 min.", "r²SCAN single point, 8 runs: from 11 s (18 atoms, 324 k-points) to 11 min (54 atoms, 27 k-points, spin-polarised, cell with vacuum) on 16 vCPUs (AMD EPYC), summing to 23 min.", "Together these used 14 vCPU-hours.", "These runs were for 4 cuts of its faces together."]}}